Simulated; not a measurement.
{"formula": "LaMg2Al2", "space_group": "I4/mmm", "property": "orbital make-up of the electronic states", "method": {"name": "r²SCAN, with Löwdin's projections of the states", "program": "our DFT code", "known_error": "In our tests on 61 crystals, our DFT code and VASP agreed within 0.05 eV on a centre and 1 point on a share nine times in ten, but another choice of orbitals often changes a share by 10 to 60% of itself, and typically moves a centre by 0.1 eV, or by 0.3 for an early metal's d and 0.7 for a metal's p."}, "notes": ["Our DFT code projects the states on free atoms' orbitals, made orthogonal by Löwdin's method, and our own script averages over energy, so counts and shares are approximate.", "A shell's centre is the mean energy of the middle 80% of its filled states, over all its element's atoms, and its marks are the means around their 10% and 90% points. Its count includes its share of the bonds, so a formally empty shell has one too.", "Energies are from the Fermi level, and states are counted down to −12 eV, or −17 for La 5d and Al 3p. A shell may have gaps between its marks, so its centre is a mean and needn't be a level. Weight in a distant band can pull a mark far out, and the centre too.", "Densities of states are of both spins, and are converged to about 5%, except beside narrow peaks and in dips. Those at the Fermi level are averaged over about 0.1 eV, so beside a steep edge they take in its tail.", "The rest of the states lies in shells that aren't named, such as most elements' outer s, or in no orbital, as between the atoms. Most metals' empty p shells aren't projected on, so their neighbours' counts and shares take in part of that weight.", "The d shell of La is wide enough to take in part of the neighbours' states, so its weight in the filled states and at the Fermi level can be too high.", "The f shell of La is empty in the free atom, so its count is mixed in from other states, and its weight in the filled states and at the Fermi level depends much on the projection."], "values": {"filled_shells": {"La 5d": {"electrons_per_atom": 2.3, "centre_eV": -1.61, "lower_mark_eV": -5.1, "upper_mark_eV": -0.3}, "La 4f": {"electrons_per_atom": 0.1, "centre_eV": -1.23, "lower_mark_eV": -3.5, "upper_mark_eV": -0.2}, "Al 3p": {"electrons_per_atom": 2.9, "centre_eV": -1.84, "lower_mark_eV": -4.4, "upper_mark_eV": -0.5}}, "states_at_the_fermi_level_per_eV_per_atom": 0.32, "mean_states_per_eV_per_atom_in_ranges_from_the_fermi_level": {"−1.5 to 0 eV": 0.67, "−0.3 to 0 eV": 0.37, "0 to 0.3 eV": 0.32, "0 to 1.5 eV": 0.44}, "shares_at_the_fermi_level_percent": {"La 5d": 43, "Al 3p": 39, "La 4f": 3, "the rest": 14}, "states_at_the_fermi_level_per_eV_per_atom_of_its_element": {"La 5d": 0.69, "La 4f": 0.052, "Al 3p": 0.31}}, "structure": {"cell": {"a": 4.485, "c": 12.052}, "sites": [["La", "2a", 0, 0, 0], ["Mg", "4d", 0, 0.5, 0.25], ["Al", "4e", 0, 0, 0.3949]], "relaxed_in": "r²SCAN", "starting_structure": "a calculated one from the Alexandria database"}, "ground_state": {"method": "r²SCAN", "program": "our DFT code", "energy_above_hull_meV_per_atom": 24, "magnetic_order": "none"}, "notes_on_the_results": {"notes": ["Within 1.5 eV of the Fermi level the density of states, per eV and atom and averaged over about 0.1 eV, is highest (0.92) at −0.80 eV. It stays above half of that from −1.58 to −0.33 eV, which reaches beyond those 1.5 eV. Within 1.5 eV of the Fermi level it is lowest (0.32) at +0.10 eV."]}, "run_times": {"this_property": ["Our DFT code, r²SCAN single point with density of states (5 atoms, 9×9×9 k-mesh, 16×16×16 k-mesh for the density of states): 9 s on 16 vCPUs (AMD EPYC)."]}}